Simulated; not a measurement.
{"formula": "Pb2CoNpO8", "space_group": "Cmmm", "property": "band gap", "method": {"name": "HSE06, without phonons or spin–orbit coupling", "program": "dft", "known_error": "We have no test on such magnets, and in our tests on four magnetic dioxides of actinides HSE06 missed the measured gap by 0.3 eV on average."}, "notes": ["Whether the gap is direct is judged in the zone of the magnetic cell, which is twice as large as the crystal's primitive cell and folds its bands.", "HSE06 can hold up moments and open a false gap in a compound that is really a metal, as many with one d electron or a mixed valence are.", "Spin–orbit coupling, which is left out, splits a partly filled f shell, and may change this gap markedly.", "The remaining notes are on the crystal's structure and ground state.", "A partly filled 5f shell has several states in r²SCAN, and a calculation can end in one that is up to 0.1 eV per atom above the lowest, with another gap and another ranking of the magnetic orders.", "The ground state's moments on neptunium are the spins alone, without the orbital moments that spin–orbit coupling brings. The real moments on neptunium, and their order, may be quite different, or they may vanish.", "r²SCAN puts the filled 5f levels of neptunium too high and the empty ones too low, so the real gap may be much wider than r²SCAN's, as it was by 1.5 to 2 eV in our tests of three dioxides.", "r²SCAN can choose the wrong magnetic order, or give one to a crystal that really has none."], "values": {"band_gap_eV": 1.9, "gap_type": "direct", "least_direct_gap_eV": 1.9, "band_gap_with_spin_orbit_eV": null}, "structure": {"cell": {"a": 6.995, "b": 7.077, "c": 6.498}, "sites": [["Pb", "4k", 0, 0, 0.2402], ["Co", "2b", 0.5, 0, 0], ["Np", "2c", 0.5, 0, 0.5], ["O", "4g", 0.2115, 0, 0], ["O", "4h", 0.194, 0, 0.5], ["O", "8n", 0, 0.3148, 0.2608]], "relaxed_in": "r²SCAN", "starting_structure": "a calculated one from the Alexandria database"}, "ground_state": {"method": "r²SCAN", "program": "dft", "energy_above_hull_meV_per_atom": 117, "band_gap_eV": 0.48, "band_gap_with_spin_orbit_eV": 0.47, "magnetic_order": "antiferromagnetic"}, "notes_on_the_results": {"notes": ["HSE06 with spin–orbit coupling isn't set up here for magnets. The change that the coupling makes in r²SCAN would leave a gap of 1.88 eV, but what it does to this partly filled shell there needn't hold in HSE06."]}, "run_times": {"this_property": ["HSE06 single point with band energies, 2 runs (24 atoms, 30 k-points, bands at 8 k-points, spin-polarised): 13 to 15 min each on 16 vCPUs (Intel Xeon).", "PBEsol+U single point, 2 runs (24 atoms, 12 k-points, spin-polarised): 28 to 49 s each on 4 vCPUs (Intel Xeon).", "PBEsol+U search for the lowest filling of the orbitals (24 atoms, 12 k-points, spin-polarised, light settings): 83 s on 4 vCPUs (Intel Xeon).", "Together these used 7.6 vCPU-hours."]}}